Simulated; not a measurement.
{"formula": "Hf2Ga2Al3", "space_group": "C2/m", "property": "Bader charges", "method": {"name": "r²SCAN, with Bader's analysis of the density", "program": "our DFT code", "known_error": "In our tests on over 100 crystals, our DFT code's and VASP's mean charges of an element differed by 0.01 e in the median, and by about 0.3 e at most, in perchlorates, where our DFT code's match a calculation with all the electrons."}, "notes": ["Sites are numbered by element in the order of the structure's list, and are given only where an element's atoms differ by 0.05 e or more.", "A Bader charge is not an oxidation state: in a salt it's usually smaller, and in an alloy it also counts how the atoms share the space.", "Our own script averages the atoms' charges, and gives any maximum of the density on a bond between two like atoms of a non-metal or metalloid to those atoms.", "Electrons between the atoms, as in an electride, count as an atom's unless the density has a maximum there.", "The values leave out spin–orbit coupling."], "structure": {"cell": {"a": 9.697, "b": 3.945, "c": 6.309, "beta": 98.05}, "sites": [["Hf", "4i", 0.3904, 0, 0.6927], ["Ga", "4i", 0.1047, 0, 0.6287], ["Al", "2a", 0, 0, 0], ["Al", "4i", 0.3019, 0, 0.1359]], "relaxed_in": "r²SCAN", "starting_structure": "a calculated one from the Alexandria database"}, "values": {"mean_charges_e": {"Hf": 1.21, "Ga": -1.6, "Al": 0.26}, "charges_of_unlike_sites_e": {"Al1": 0.01, "Al2": 0.38}, "mean_basin_volumes_Å3": {"Hf": 16.0, "Ga": 21.8, "Al": 14.6}}, "ground_state": {"method": "r²SCAN", "program": "our DFT code", "energy_above_hull_meV_per_atom": 42, "magnetic_order": "none"}, "run_times": {"this_property": ["Our DFT code, r²SCAN single point with Bader charges (7 atoms, 784 k-points): 13 s on 16 vCPUs (AMD EPYC)."]}}